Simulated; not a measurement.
{"formula": "Na2AcTcN4", "space_group": "Pmn2_1", "property": "band gap", "method": {"name": "HSE06, without phonons or spin–orbit coupling, but for the values that name the coupling", "program": "dft", "known_error": "In our tests on 150 semiconductors to which it gave 1 to 4 eV, HSE06 missed the measured gap by 0.3 eV on average, and was up to about 1 eV too narrow in ionic ones."}, "notes": ["HSE06's band edges were sought on its k-mesh, at points where the ground state's bands lie at or near their edges, and where its own levels pointed to a narrower gap. So a place that symmetry doesn't fix is usually taken from those bands, and is only rough.", "The change that spin–orbit coupling makes to the gap is from HSE06 made self-consistent with it.", "Coordinates of k are in the reciprocal axes of the conventional cell."], "structure": {"cell": {"a": 7.191, "b": 6.756, "c": 5.727}, "sites": [["Na", "4b", 0.2392, 0.1395, 0], ["Ac", "2a", 0, 0.3901, 0.4909], ["Tc", "2a", 0, 0.6894, 0.0172], ["N", "2a", 0, 0.4217, 0.9733], ["N", "2a", 0, 0.7189, 0.3275], ["N", "4b", 0.2093, 0.7986, 0.9005]], "relaxed_in": "r²SCAN", "starting_structure": "a calculated one from the Alexandria database"}, "values": {"band_gap_eV": 3.02, "gap_type": "indirect", "valence_top_at": "zone-boundary point k = (0.5, 0.5, 0.5)", "conduction_bottom_at": "near k = (0.5, 0.25, 0.4)", "least_direct_gap_eV": 3.06, "least_direct_gap_at": "near k = (0.44, 0.33, 0.44)", "band_gap_with_spin_orbit_eV": 2.99, "least_direct_gap_with_spin_orbit_eV": 3.02}, "ground_state": {"method": "r²SCAN", "program": "dft", "energy_above_hull_meV_per_atom": 5, "band_gap_eV": 2.34, "band_gap_with_spin_orbit_eV": 2.31, "magnetic_order": "none"}, "notes_on_the_results": {"notes": ["At their nearest, the two edges' k-points lie 0.26 Å⁻¹ apart."]}, "run_times": {"this_property": ["HSE06 single point with band energies (16 atoms, 36 k-points, bands at 8 k-points): 33 s on 32 vCPUs (Intel Xeon).", "HSE06 single point with band energies (16 atoms, 3×3×3 k-mesh, bands at 3 k-points): 17 s on 16 vCPUs (AMD EPYC).", "HSE06+SOC single point with band energies (16 atoms, 3×3×3 k-mesh, bands at 3 k-points): 14 min on 32 vCPUs (Intel Xeon).", "Together these used 7.9 vCPU-hours."]}}